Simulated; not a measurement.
{"formula": "FrZn2F6", "space_group": "P-31m", "property": "electric field gradients and quadrupole couplings", "method": {"name": "r²SCAN", "program": "dft", "known_error": "In our tests on 74 crystals, none a known magnet or with a U, 83 quadrupole couplings lay typically 10% from the measured ones, but small ones can be far off, and in four salts with nearly degenerate d orbitals Fe's Mössbauer splittings were mostly 1.6 to 3 times too large."}, "notes": ["The gradients are for atoms at rest. Vzz is the tensor's principal value of largest size. A coupling is the size of eQVzz/h, for the isotope's tabulated quadrupole moment Q (Stone, IAEA, INDC(NDS)-0833, 2021).", "We haven't compared a gradient at Fr with measurement, so the known error doesn't cover it.", "The gradients are those of the magnetic state, whose order, uneven filling of the orbitals or slight distortion can give a site a gradient or an asymmetry that the structure's symmetry forbids. Where it makes a site's atoms differ, the largest is given. An NQR line leaves out the hyperfine field of that order, which would split it.", "The values leave out spin–orbit coupling.", "The remaining notes are on the crystal's structure and ground state.", "Nearly all the compounds of Fr from which the hull is built are copies of like elements' compounds, so a missing competing phase is likelier than usual.", "Without a U, r²SCAN can turn an insulating oxide or halide with moments into a metal.", "r²SCAN can give a metal moments that are too large, or that the real one lacks, and can choose the wrong order."], "caution": "Some of these results are doubtful; see the notes after them.", "structure": {"cell": {"a": 5.318, "c": 6.684}, "sites": [["Fr", "1a", 0, 0, 0], ["Zn", "2d", "1/3", "2/3", 0.5], ["F", "6k", 0.3956, 0, 0.3329]], "relaxed_in": "r²SCAN", "starting_structure": "a guess, made by putting other elements into another crystal's structure, with its cell estimated from like compounds, by learned potentials and a fit to DFT's volumes"}, "values": {"sites": {"Fr": {"Vzz_1e21_V_per_m2": -27.0, "asymmetry": 0.0}, "Zn": {"Vzz_1e21_V_per_m2": 0.88, "asymmetry": 0.0, "Vzz_axis": "along c", "isotope": "67Zn", "quadrupole_coupling_size_MHz": 2.61, "highest_NQR_line_MHz": 0.783}, "F": {"Vzz_1e21_V_per_m2": 11.3, "asymmetry": 0.54}}}, "ground_state": {"method": "r²SCAN", "program": "dft", "energy_above_hull_meV_per_atom": 21, "magnetic_order": "ferromagnetic", "kind_of_order_is_decided_in_this_method": false}, "notes_on_the_results": {"notes": ["At Fr and F, a coarser mesh of k-points may change the gradient by up to a quarter, or by 0.04 × 10²¹ V/m² where it is small.", "The remaining notes are on the crystal's structure and ground state.", "The magnetic order is undecided, since the lowest states are too close to rank with confidence.", "The Zn ions lie on a symmetry axis and, by a rough count from the net moment, may have their d level partly filled. Uniform strains that split it led to no clearly lower state, but no run started from a Jahn–Teller distortion that alternates from ion to ion. So r²SCAN could have missed a gap that needs such a distortion, or an order of the orbitals or charges."]}, "run_times": {"this_property": ["r²SCAN single point with electric field gradients, 2 runs (9 atoms, spin-polarised): 32 s (1,440 k-points) and 75 s (3,072 k-points) on 16 vCPUs (Intel Xeon)."]}}